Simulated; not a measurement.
{"formula": "Sr8Pd2N", "space_group": "C2/m", "property": "orbital make-up of the electronic states", "method": {"name": "r²SCAN+rVV10, with Löwdin's projections of the states", "program": "our DFT code", "known_error": "In our tests on 61 crystals, our DFT code and VASP agreed within 0.05 eV on a centre and 1 point on a share nine times in ten, but another choice of orbitals often changes a share by 10 to 60% of itself, and typically moves a centre by 0.1 eV, or by 0.3 for an early metal's d and 0.7 for a metal's p."}, "notes": ["Our DFT code projects the states on free atoms' orbitals, made orthogonal by Löwdin's method, and our own script averages over energy, so counts and shares are approximate."], "caution": "The crystal's structure or ground state is in some doubt; see the notes after the results.", "values": {"filled_shells": null, "shares_at_the_fermi_level_percent": null}, "structure": {"cell": {"a": 23.515, "b": 4.043, "c": 8.577, "beta": 91.01}, "sites": [["Sr", "4i", 0.1103, 0, 0.9941], ["Sr", "4i", 0.1153, 0, 0.5035], ["Sr", "4i", 0.2497, 0, 0.2489], ["Sr", "4i", 0.4925, 0, 0.7953], ["Pd", "4i", 0.3539, 0, 0.7487], ["N", "2a", 0, 0, 0]], "relaxed_in": "r²SCAN+rVV10", "starting_structure": "a calculated one from the Alexandria database"}, "ground_state": {"method": "r²SCAN+rVV10", "program": "our DFT code", "energy_above_hull_meV_per_atom": 51, "magnetic_order": "ferromagnetic", "kind_of_order_is_decided_in_this_method": false}, "notes_on_the_results": {"notes": ["A run for this analysis departs from the ground state's: a moment differs by 0.86 μB. So one of the two isn't converged, or they are in different states. For that reason its figures, which follow, don't count as the crystal's values. Filled states per atom, of the shells that this analysis covers, with their centre, and in brackets their mean energies around the 10% and the 90% mark: Pd 4d, 9.7 electrons at −2.90 eV (−3.09 to −2.71); N 2p, 4.8 electrons at −2.15 eV (−2.69 to −1.38). Energies are from the Fermi level, and states are counted down to −12 eV. A shell may have gaps between its marks, and a little weight in a distant band can pull either one far out.", "A run for this analysis departs from the ground state's: a moment differs by 0.86 μB. So one of the two isn't converged, or they are in different states. For that reason its figures, which follow, don't count as the crystal's values. States at the Fermi level, per eV and per atom of each element: Sr 4d 0.575, Pd 4d 0.060 and N 2p 0.202. So the states there are 72% Sr 4d, 2% Pd 4d, 3% N 2p and 23% in other orbitals. The d shell of Sr is wide enough to take in part of its neighbours' states, so its share can be too high. All the states, of both spins, per eV and atom: 0.583 at the Fermi level. Below it they average 0.590 over 0.3 eV and 0.469 over 1.5 eV, and above it 0.722 and 0.936. Within 1.5 eV of the Fermi level, and averaged over about 0.1 eV, that density is highest (1.32) at +1.25 eV. It is lowest (0.28) at the lower end of that range.", "The remaining notes are on the crystal's structure and ground state.", "The magnetic order is undecided, since no order with opposed spins was tried. DFT often gives a metal weak moments that the real one lacks, so this one's may not be real."]}, "run_times": {"this_property": ["Our DFT code, r²SCAN+rVV10 single point with density of states, 4 runs (11 atoms, 2,312-point k-mesh for the density of states, spin-polarised): from 6.0 min (324 k-points) to 27 min (1,372 k-points) on 16 vCPUs, summing to 50 min.", "Of these, the runs added for the analysis of the shells (methods run: r²SCAN+rVV10) used 8.8 vCPU-hours.", "Of these, the runs added for the analysis of the Fermi level (methods run: r²SCAN+rVV10) used 4.5 vCPU-hours.", "A calculation may also rest on runs that weren't added for it."]}}